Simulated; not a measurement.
{"formula": "Re", "space_group": "P6_3/mmc", "property": "the elastic constants, and the bulk, shear and Young's moduli", "method": {"name": "small strains, starting from the crystal as relaxed in r²SCAN", "program": "VASP 6.6.1", "run_in": "r²SCAN", "as_run": ["VASP strained the relaxed crystal, in r²SCAN."], "in_general": "The cell is strained slightly along each independent direction, its atoms are relaxed, and the elastic constants are read from the stresses, in the ground state's own method and magnetic order. The moduli are Hill's means for a dense polycrystal at 0 K. They say how a perfect crystal gives at first, and nothing of when it yields or breaks. Our DFT code, VASP or ABINIT gives the forces and stresses, and our own scripts fit the constants to them. Outside our DFT code they also relax the atoms, and they correct VASP's stress for its cutoff."}, "notes": ["VASP strained the relaxed crystal, in r²SCAN."], "structure": {"cell": {"a": 2.757, "c": 4.461}, "sites": [["Re", "2c", "1/3", "2/3", 0.25]], "relaxed_in": "r²SCAN", "starting_structure": "a measured one from the Crystallography Open Database"}, "values": {"bulk_modulus_in_GPa": 392, "shear_modulus_in_GPa": 182, "Young's_modulus_in_GPa": 473}, "notes_on_the_results": {"notes": ["Elastic constants in GPa (atoms relaxed under strains of about 2%, x along a and y in the plane of a and b): C₁₁ = 657, C₁₂ = 291, C₁₃ = 228, C₃₃ = 716, C₄₄ = 156.", "A polycrystal, by Hill's mean: bulk modulus 392 GPa, shear modulus 182 GPa, Young's modulus 473 GPa, Poisson's ratio 0.30."]}, "run_times": {"this_calculation": ["The learned potential PET-OMat, finite-difference Hessian to precondition DFT's relaxation, 4 runs (2 atoms): 1 to 9 s each on 4 vCPUs (AMD EPYC), summing to 19 s.", "VASP, r²SCAN relaxation in a fixed cell for the elastic constants, 2 runs (2 atoms, 16,200 k-points, 1 step): 42 to 86 s each on 16 vCPUs (AMD EPYC).", "VASP, r²SCAN relaxation in a fixed cell for the elastic constants, 2 runs (2 atoms, 16,200 k-points): 22 min (9 steps) and 31 min (8 steps) on 32 vCPUs.", "Together these used 29 vCPU-hours."]}}